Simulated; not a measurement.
{"material": "amorphous Al₀.₆Nb₀.₄O₁.₉ on 4H-SiC", "family": "amorphous insulators on GaN and silicon carbide", "design": {"channel": "4H-SiC", "host": "Al", "guest": "Nb", "share": 0.4, "nitrogen": 0}, "what": "one cell of amorphous Al₀.₆Nb₀.₄O₁.₉", "formula": "Al23Nb15O72", "method": "Quenched from the melt with the learned potential PET-MAD, which also gave the vibrations, and relaxed with its cell in r²SCAN (our DFT code). The gap with vibrations is from one snapshot, so its difference from the gap at rest is noisy. A gap is at Γ. It passes over one filled level for every 20 anions, and up to as many empty ones that are spread over fewer than ten atoms. The number of empty levels that are passed over is 1 in r²SCAN, 1 in HSE06, and in dielectric-dependent PBE0 1 at rest and 4 in the snapshot. So those four gaps may not all end on the same level. With 1 empty level passed over in each, and the same filled ones, the gaps would be 3.68, 4.82, 6.01 and 5.66 eV. Our DFT code is version 0.2.0, and VASP is version 6.6.1, in our patched build r10. PET-MAD gives forces in two ways, as the gradient of its energy and by a quicker direct prediction, which needn't agree with it. This cell was quenched with the gradient, and the glasses in the method's own check against measurements with the direct forces. The optical permittivity is from r²SCAN in VASP.", "check_against_measurements": {"summary": "Barriers for holes were compared with 18 photoemission values from three groups, mostly of simple oxides on GaN. A change of insulator within one group's values was 0.63 eV off, against 1.03 eV for predicting no change, but among the metal oxides alone it was hardly better than predicting no change. Barriers for electrons failed the same check (1.6 eV off, no better than no change), and oxynitrides, the interface's own dipole and the other properties are unchecked.", "properties": {"barrier for holes": {"bar": "missed, with an error in a change of 0.63 eV, where 0.5 was allowed and predicting no change gives 1.03", "least_change_taken_as_resolved": "0.65 eV"}}, "failed": {"barrier for electrons": "an error in a change of 1.63 eV, against a bar of 0.50 and 1.60 for predicting no change"}}, "known_limit": "Against 12 measured cases on GaN and SiC, ten of this method's conduction edges were within about 0.8 eV, as often high as low. MgO's was about 3 eV too low, and that of an oxide of Al and Ti 1.5 eV too high. So a change in the barrier for electrons between insulators was no better than predicting none.", "caveats": ["By our own rule, a cell is partly crystallised if its cations' strongest Bragg peak is over half a perfect crystal's. Glassy ones have 0.15 to 0.4 of it, and some lie between.", "The hybrid's gaps of these glasses can miss those of real films by about 2 eV either way. Silica's is 9.9 eV against a measured 8.9 (Afanas'ev and Stesmans, 2000), and MgO's barriers on GaN are 2.3 eV for holes and 0.1 for electrons, against a measured 1.2 and 2.8 (Supardan and colleagues, 2019)."], "quench_ps": 13.8, "partly_crystallised": false, "density_g_cm3": 3.69, "optical_permittivity_zz": 3.406, "gap_ev": {"r2scan": 3.684, "hse06": 4.819, "dielectric_dependent_pbe0": 6.011, "dielectric_dependent_pbe0_with_vibrations": 5.937}, "cations": {"Al": {"anions_around": 4.565, "median_bond_angstrom": 1.813}, "Nb": {"anions_around": 5.533, "median_bond_angstrom": 1.933}}, "largest_force_left_ev_angstrom": 0.05, "structure_from_learned_potential": {"lattice_angstrom": [[11.34, 0.0, 0.0], [0.0, 11.34, 0.0], [0.0, 0.0, 11.34]], "sites_fractional": [["Al", 0.0026, 0.9681, 0.3826], ["O", 0.3624, 0.9251, 0.9574], ["O", 0.1429, 0.3289, 0.1275], ["Nb", 0.8894, 0.7302, 0.6802], ["O", 0.9632, 0.6871, 0.1574], ["Nb", 0.183, 0.9036, 0.6245], ["O", 0.6588, 0.0472, 0.7589], ["O", 0.2829, 0.0376, 0.5234], ["O", 0.978, 0.5956, 0.6767], ["O", 0.1326, 0.8553, 0.1512], ["O", 0.6027, 0.4796, 0.3589], ["O", 0.1857, 0.2159, 0.8923], ["O", 0.6532, 0.5317, 0.1201], ["Nb", 0.3234, 0.2907, 0.8154], ["O", 0.5796, 0.8617, 0.9417], ["Al", 0.9339, 0.1321, 0.1294], ["O", 0.9688, 0.2321, 0.2465], ["Nb", 0.0498, 0.3522, 0.9777], ["O", 0.1202, 0.1001, 0.1193], ["O", 0.7576, 0.024, 0.9821], ["Nb", 0.5641, 0.4468, 0.0119], ["O", 0.4145, 0.5029, 0.0765], ["O", 0.501, 0.6979, 0.7676], ["Nb", 0.0996, 0.4608, 0.6819], ["O", 0.9498, 0.6055, 0.3936], ["Al", 0.4431, 0.1474, 0.1636], ["O", 0.7031, 0.1867, 0.3717], ["Al", 0.6136, 0.5918, 0.7476], ["O", 0.7253, 0.6856, 0.3162], ["Nb", 0.0862, 0.6268, 0.2728], ["O", 0.0454, 0.6887, 0.9299], ["O", 0.9263, 0.8755, 0.0121], ["O", 0.915, 0.9979, 0.2096], ["Al", 0.6829, 0.1622, 0.0385], ["Al", 0.3329, 0.6952, 0.4499], ["O", 0.7857, 0.7007, 0.9899], ["Al", 0.9603, 0.4463, 0.4014], ["Al", 0.5213, 0.0744, 0.7006], ["O", 0.9639, 0.8249, 0.3224], ["O", 0.6264, 0.5024, 0.8722], ["O", 0.0588, 0.4396, 0.5305], ["O", 0.5976, 0.2965, 0.0649], ["Al", 0.7082, 0.5348, 0.2639], ["O", 0.8289, 0.438, 0.2792], ["O", 0.8883, 0.3129, 0.4442], ["Nb", 0.2121, 0.9707, 0.0742], ["Al", 0.3708, 0.2953, 0.3316], ["O", 0.3544, 0.0169, 0.1531], ["O", 0.2621, 0.8046, 0.7506], ["O", 0.9617, 0.2175, 0.0007], ["Al", 0.9696, 0.8521, 0.162], ["Al", 0.4863, 0.9341, 0.0549], ["O", 0.1835, 0.0358, 0.7166], ["Al", 0.822, 0.2827, 0.3007], ["O", 0.5799, 0.5174, 0.6138], ["O", 0.4673, 0.1666, 0.3138], ["Al", 0.1102, 0.0936, 0.8356], ["O", 0.835, 0.1883, 0.6589], ["O", 0.2075, 0.6919, 0.357], ["O", 0.7066, 0.9183, 0.3083], ["O", 0.0706, 0.9066, 0.511], ["Nb", 0.4927, 0.4966, 0.4795], ["Al", 0.5604, 0.1898, 0.4344], ["O", 0.518, 0.8286, 0.167], ["O", 0.3458, 0.5598, 0.5238], ["O", 0.4482, 0.9361, 0.6931], ["O", 0.8831, 0.0592, 0.4313], ["O", 0.7782, 0.1683, 0.1696], ["Nb", 0.2812, 0.4437, 0.1494], ["Al", 0.1793, 0.1358, 0.4667], ["O", 0.8315, 0.8624, 0.8048], ["O", 0.4289, 0.3776, 0.892], ["O", 0.7419, 0.2312, 0.902], ["O", 0.2081, 0.4452, 0.9512], ["O", 0.1862, 0.5882, 0.1272], ["Al", 0.8581, 0.7299, 0.3875], ["O", 0.4811, 0.6773, 0.3922], ["Al", 0.9246, 0.6338, 0.0166], ["Al", 0.7808, 0.0524, 0.3077], ["O", 0.8416, 0.7766, 0.533], ["Al", 0.9919, 0.8959, 0.869], ["O", 0.3294, 0.6987, 0.9401], ["Al", 0.1235, 0.2039, 0.2468], ["O", 0.9597, 0.0533, 0.8254], ["O", 0.2489, 0.3669, 0.6903], ["O", 0.9549, 0.4794, 0.0143], ["O", 0.3415, 0.4502, 0.3011], ["Nb", 0.7982, 0.1209, 0.8011], ["O", 0.1303, 0.9622, 0.9251], ["O", 0.467, 0.323, 0.4642], ["Nb", 0.7475, 0.8563, 0.9458], ["O", 0.1915, 0.5833, 0.7612], ["O", 0.0251, 0.3742, 0.8023], ["O", 0.3593, 0.2769, 0.1606], ["O", 0.3169, 0.8245, 0.5332], ["Nb", 0.1956, 0.6141, 0.9221], ["O", 0.4925, 0.9083, 0.4041], ["O", 0.5242, 0.0897, 0.5465], ["Al", 0.9204, 0.1849, 0.5272], ["O", 0.0847, 0.4682, 0.2987], ["O", 0.7501, 0.6614, 0.7305], ["Al", 0.4159, 0.9586, 0.528], ["O", 0.5515, 0.0774, 0.0758], ["O", 0.4229, 0.1742, 0.7628], ["O", 0.2277, 0.246, 0.3627], ["Nb", 0.5794, 0.8078, 0.314], ["O", 0.0321, 0.8345, 0.7273], ["O", 0.114, 0.0664, 0.341], ["Nb", 0.4048, 0.8176, 0.8202], ["O", 0.0678, 0.1783, 0.5592]]}, "structure_after_r2scan": {"lattice_angstrom": [[10.99, 0.06, 0.096], [0.06, 11.216, 0.087], [0.096, 0.087, 11.562]], "sites_fractional": [["Al", 0.0231, 0.9543, 0.405], ["O", 0.3539, 0.9037, 0.9782], ["O", 0.1426, 0.3794, 0.0725], ["Nb", 0.8901, 0.7286, 0.6784], ["O", 0.954, 0.7, 0.1563], ["Nb", 0.1952, 0.902, 0.6391], ["O", 0.678, 0.0369, 0.7631], ["O", 0.2931, 0.0317, 0.5326], ["O", 0.9846, 0.5956, 0.6774], ["O", 0.1267, 0.8561, 0.1579], ["O", 0.6156, 0.4633, 0.3722], ["O", 0.1875, 0.2197, 0.8818], ["O", 0.6388, 0.5033, 0.1273], ["Nb", 0.3283, 0.2797, 0.8007], ["O", 0.5686, 0.8707, 0.9416], ["Al", 0.9408, 0.1498, 0.1223], ["O", 0.9917, 0.2356, 0.242], ["Nb", 0.0333, 0.3749, 0.9468], ["O", 0.1144, 0.1018, 0.1188], ["O", 0.7569, 0.0379, 0.9788], ["Nb", 0.5387, 0.4388, 0.0178], ["O", 0.3898, 0.4971, 0.0772], ["O", 0.5245, 0.7031, 0.7637], ["Nb", 0.108, 0.4607, 0.6669], ["O", 0.9464, 0.6108, 0.3874], ["Al", 0.4406, 0.1649, 0.1602], ["O", 0.7128, 0.1656, 0.361], ["Al", 0.6194, 0.5757, 0.7515], ["O", 0.72, 0.671, 0.3089], ["Nb", 0.0842, 0.6556, 0.2772], ["O", 0.0385, 0.7158, 0.9192], ["O", 0.9192, 0.8864, 0.0151], ["O", 0.8938, 0.0105, 0.2062], ["Al", 0.6766, 0.1698, 0.0455], ["Al", 0.3319, 0.6898, 0.4609], ["O", 0.7709, 0.7168, 0.0011], ["Al", 0.9658, 0.4466, 0.39], ["Al", 0.5404, 0.0648, 0.6974], ["O", 0.971, 0.8284, 0.3242], ["O", 0.6076, 0.4985, 0.8827], ["O", 0.0592, 0.4398, 0.5222], ["O", 0.5405, 0.2765, 0.0781], ["Al", 0.708, 0.5209, 0.262], ["O", 0.8414, 0.4365, 0.2731], ["O", 0.8929, 0.3055, 0.4352], ["Nb", 0.2093, 0.9677, 0.0737], ["Al", 0.361, 0.2922, 0.3459], ["O", 0.3501, 0.0273, 0.1498], ["O", 0.2642, 0.813, 0.7742], ["O", 0.9613, 0.226, 0.9829], ["Al", 0.9586, 0.8657, 0.1636], ["Al", 0.48, 0.9355, 0.0702], ["O", 0.1941, 0.0389, 0.7248], ["Al", 0.8344, 0.278, 0.289], ["O", 0.5787, 0.5012, 0.624], ["O", 0.4704, 0.1768, 0.3094], ["Al", 0.1044, 0.0974, 0.8347], ["O", 0.8228, 0.2027, 0.6595], ["O", 0.2069, 0.7075, 0.3696], ["O", 0.7325, 0.8822, 0.3445], ["O", 0.0871, 0.8831, 0.5218], ["Nb", 0.4975, 0.4784, 0.4876], ["Al", 0.5657, 0.1793, 0.4288], ["O", 0.5235, 0.8227, 0.1715], ["O", 0.3454, 0.5458, 0.5182], ["O", 0.4585, 0.93, 0.6991], ["O", 0.8955, 0.0445, 0.4469], ["O", 0.7867, 0.2134, 0.1492], ["Nb", 0.2535, 0.4596, 0.172], ["Al", 0.1819, 0.1302, 0.4819], ["O", 0.838, 0.8491, 0.8085], ["O", 0.4062, 0.3727, 0.8956], ["O", 0.7129, 0.2445, 0.9056], ["O", 0.1623, 0.4954, 0.8787], ["O", 0.1944, 0.6167, 0.1491], ["Al", 0.8425, 0.741, 0.3837], ["O", 0.4837, 0.6718, 0.397], ["Al", 0.9203, 0.6528, 0.0152], ["Al", 0.7918, 0.0274, 0.3329], ["O", 0.8366, 0.7693, 0.5338], ["Al", 0.9978, 0.8812, 0.8741], ["O", 0.345, 0.6741, 0.9128], ["Al", 0.1483, 0.1855, 0.2555], ["O", 0.9529, 0.0536, 0.8192], ["O", 0.2583, 0.3625, 0.6769], ["O", 0.9299, 0.4981, 0.9894], ["O", 0.3545, 0.4436, 0.3045], ["Nb", 0.7979, 0.1418, 0.808], ["O", 0.1266, 0.9676, 0.9285], ["O", 0.468, 0.3072, 0.4767], ["Nb", 0.7465, 0.8709, 0.9424], ["O", 0.2071, 0.6079, 0.6899], ["O", 0.0136, 0.366, 0.7759], ["O", 0.297, 0.2554, 0.1922], ["O", 0.3333, 0.8138, 0.5517], ["Nb", 0.1929, 0.6534, 0.8443], ["O", 0.4955, 0.9082, 0.4008], ["O", 0.5429, 0.0765, 0.5447], ["Al", 0.9162, 0.1838, 0.5321], ["O", 0.098, 0.4813, 0.2918], ["O", 0.7591, 0.6447, 0.7353], ["Al", 0.4296, 0.9485, 0.5347], ["O", 0.5606, 0.0666, 0.0977], ["O", 0.4483, 0.1715, 0.7605], ["O", 0.2168, 0.2503, 0.3923], ["Nb", 0.577, 0.7943, 0.3179], ["O", 0.043, 0.8331, 0.7289], ["O", 0.1311, 0.0539, 0.351], ["Nb", 0.4283, 0.8115, 0.8355], ["O", 0.0632, 0.1612, 0.5728]]}, "run_times": ["r²SCAN and HSE06 on the channel's crystal in our DFT code (8 atoms): 8 s on 16 vCPUs (Intel Xeon).", "melt and quench of the insulator on the channel with PET-MAD, 10 runs (284 atoms): 1,084 to 2,249 s each on 16 vCPUs (AMD EPYC).", "r²SCAN relaxation of the stack in our DFT code, 10 runs (380 atoms): 243 to 581 s each on 16 vCPUs (Intel Xeon).", "melt, quench and vibrations of the glass with PET-MAD, on its energy's gradient, 6 runs (110 atoms): 4,054 to 4,277 s each on 4 vCPUs (AMD EPYC).", "r²SCAN relaxation of the glass in our DFT code, 6 runs (110 atoms): 140 to 361 s each on 16 vCPUs (AMD EPYC, Intel Xeon).", "levels of the glass in our DFT code, once with HSE06 and twice with dielectric-dependent PBE0, 6 runs (110 atoms): 184 to 586 s each on 16 vCPUs (AMD EPYC, Intel Xeon)."]}